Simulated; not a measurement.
{"formula": "BiZnCoO5", "space_group": "P2_1/c", "property": "electric field gradients and quadrupole couplings", "method": {"name": "r²SCAN+U (U = 2.3 eV on Co)", "program": "dft", "known_error": "In our tests on 74 crystals, none a known magnet or with a U, 83 quadrupole couplings lay typically 10% from the measured ones, but small ones can be far off, and in four salts with nearly degenerate d orbitals Fe's Mössbauer splittings were mostly 1.6 to 3 times too large."}, "notes": ["The gradients are for atoms at rest. Vzz is the tensor's principal value of largest size. A coupling is the size of eQVzz/h, for the isotope's tabulated quadrupole moment Q (Stone, IAEA, INDC(NDS)-0833, 2021, and for Bi arXiv:2503.19488). A site's number counts its element's sites in the structure's order. The gradients are calculated with harder PAW data than usual, which can change the gradients at elements other than Bi by about a tenth.", "Spin–orbit coupling is left out, which can move the gradients at and beside Bi. In our tests it moved some heavy elements' by next to nothing, and Bi's in Bi₂Se₃ by over half.", "The gradients are those of the magnetic state, whose order, uneven filling of the orbitals or slight distortion can give a site a gradient or an asymmetry that the structure's symmetry forbids. Where it makes a site's atoms differ, the largest is given. An NQR line leaves out the hyperfine field of that order, which would split it.", "The remaining notes are on the crystal's structure and ground state.", "In our tests on oxides, the gap in r²SCAN with a U missed measured ones by 0.5 eV on average, and was about as often too wide as too narrow.", "r²SCAN+U can choose the wrong magnetic order, or give one to a crystal that really has none."], "caution": "Some of these results are doubtful; see the notes after them.", "values": {"sites": {"Bi": {"Vzz_1e21_V_per_m2": -15.6, "asymmetry": 0.45, "Vzz_axis": "at 36° to its shortest bond (to O)", "isotope": "209Bi", "quadrupole_coupling_size_MHz": 159, "highest_NQR_line_MHz": 26.1}, "Zn": {"Vzz_1e21_V_per_m2": 6.23, "asymmetry": 0.21, "isotope": "67Zn", "quadrupole_coupling_size_MHz": 18.4, "highest_NQR_line_MHz": 5.47}, "Co": {"Vzz_1e21_V_per_m2": 15.4, "asymmetry": 0.24, "isotope": "59Co", "quadrupole_coupling_size_MHz": 156, "highest_NQR_line_MHz": 33.3}, "O1": {"Vzz_1e21_V_per_m2": 8.5, "asymmetry": 0.5, "isotope": "17O", "quadrupole_coupling_size_MHz": 5.26, "highest_NQR_line_MHz": 1.51}, "O2": {"Vzz_1e21_V_per_m2": 10.2, "asymmetry": 0.81, "isotope": "17O", "quadrupole_coupling_size_MHz": 6.34, "highest_NQR_line_MHz": 1.73}, "O3": {"Vzz_1e21_V_per_m2": -10.5, "asymmetry": 0.49, "isotope": "17O", "quadrupole_coupling_size_MHz": 6.49, "highest_NQR_line_MHz": 1.87}, "O4": {"Vzz_1e21_V_per_m2": -7.85, "asymmetry": 0.97, "isotope": "17O", "quadrupole_coupling_size_MHz": 4.86, "highest_NQR_line_MHz": 1.29}, "O5": {"Vzz_1e21_V_per_m2": -7.75, "asymmetry": 0.83, "isotope": "17O", "quadrupole_coupling_size_MHz": 4.79, "highest_NQR_line_MHz": 1.3}}}, "structure": {"cell": {"a": 5.097, "b": 10.492, "c": 8.359, "beta": 102.65}, "sites": [["Bi", "4e", 0.0368, 0.0997, 0.1574], ["Zn", "4e", 0.4824, 0.1329, 0.8517], ["Co", "4e", 0.1045, 0.6181, 0.9249], ["O", "4e", 0.113, 0.5597, 0.1326], ["O", "4e", 0.2018, 0.2177, 0.6908], ["O", "4e", 0.2244, 0.0484, 0.9628], ["O", "4e", 0.2755, 0.7188, 0.4692], ["O", "4e", 0.2996, 0.5454, 0.7825]], "relaxed_in": "r²SCAN+U (U = 2.3 eV on Co)", "starting_structure": "a calculated one from the Materials Project"}, "ground_state": {"method": "r²SCAN+U", "program": "dft", "energy_above_hull_meV_per_atom": 152, "magnetic_order": "antiferromagnetic", "kind_of_order_is_decided_in_this_method": false}, "notes_on_the_results": {"notes": ["By Löwdin's projections, Bi's p orbital along the axis of Vzz holds 0.57 electrons, and the two across it 0.55 each on average. These counts move charge from anions to cations, so they compare only between sites with like neighbours, and to about 0.03 electron. In our tests an imbalance of under 0.2 electron followed the gradient poorly.", "Where the asymmetry is near 1, Vzz's sign and axis say little.", "The remaining notes are on the crystal's structure and ground state.", "The crystal's relaxation moved far from the starting structure.", "The electrons with a U may settle in several states, and this is the lowest that a search found in this cell."]}, "run_times": {"this_property": ["r²SCAN+U single point with electric field gradients (32 atoms, 108 k-points, spin-polarised, 800 eV cutoff): 13 min on 16 vCPUs (Intel Xeon).", "r²SCAN+U single point (32 atoms, 108 k-points, spin-polarised): 2.0 min on 16 vCPUs (AMD EPYC).", "Together these used 4.0 vCPU-hours."]}}